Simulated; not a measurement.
{"film": "amorphous InGaZnO₄ of low density (4.75 g/cm³)", "defect": "one added H", "method": "Plane-wave PAW DFT in VASP 6.6.1, with the potentials In_d, Ga_d_GW, Zn, O and H, at 450 eV, in a periodic amorphous cell of about 72 metal atoms, made self-consistent at the one k-point (¼, ¼, ¼). Each run begins with a rough one in PBEsol, which in a charged cell gives a BRMIX warning, as it starts from neutral atoms. Every run is a single point at a structure that r²SCAN relaxed in our DFT code, in a cell that a learned potential had quenched. A defect's structure is a minimum from a search about one site. It needn't be the lowest there, nor its charge the stable one. The cell has one defect for about 100 O, and a uniform background cancels any charge. Its O are matched to the perfect film's by the least movement, which also names any vacant site, and a distance from the defect is from the nearest of that site and its H. r²SCAN and LAK are meta-GGAs, and HSE06 is a screened hybrid. A quadrupole coupling, as NMR sees it, is C_Q = eQV_zz/h, where V_zz is the largest principal value in size of the electric field gradient at the nucleus, with the atoms at rest and no spin. η is that tensor's asymmetry, from 0 to 1, and near 1 the sign of C_Q means little. Q is 2.85783 for ²H, −25.58 for ¹⁷O, 772 for ¹¹⁵In, 107 for ⁷¹Ga and 122 for ⁶⁷Zn, in mb (Pyykkö, Mol. Phys. 116, 1328, 2018), the last good to 8%. The cores are frozen, so their polarisation is left out. The atoms described are any H, any hydroxyl's O, the nearest metal to any H on metal and, where electrons are trapped, the nearby metal or pair of metals whose spheres gain most s electrons in r²SCAN. Beside an H, those must also match the metals that hold the electrons in our DFT code. If that leaves no O or no metal, the most changed one is added, which is that within 4 Å whose 1s level the defect moves most, up or down. In, Ga and Zn count as bonded to O within 2.65, 2.35 and 2.5 Å, and to H within 2.45, 2.2 and 2.25, and H to O within 1.3.", "film's_making": "The film is modelled by 8 cubic, periodic and stoichiometric cells of 168 atoms, with no surface and no hydrogen of their own. A learned potential cooled each from a melt, at 10 K/ps from 1,900 to 700 K, in a swollen box that it then released, which left it less dense, with wider voids. r²SCAN relaxed the cells to zero pressure, though a cube keeps a shear stress of about 1 GPa, and aged them: it put a vacancy (neutral, and +2) or a proton at each O, or a hydride beside each metal atom, relaxed, undid that and relaxed again, and kept any form that was over 0.04 eV lower with no O–O or metal–metal bond. A wider search can still find lower ones. A sputtered or ALD film isn't made so, and its structure may differ.", "known_errors": "Against PySCF's r²SCAN with all electrons in 11 small molecules, the gradients at In, Ga and Zn were on average 10 to 12% too small with the usual potentials, and 2 to 4% with semicore ones, which free the next s and p shells. With either they were about 4% too small at O, and 3% too large at H. In four cells of amorphous InGaZnO₄, semicore potentials raised In's by 10%, Ga's by 9% and Zn's by 4%. No value here is corrected for that. In five defects' cells with the usual potentials, a cutoff of 600 eV or four k-points moved an element's in r²SCAN by under 1% on average. No larger cell was tried, and no second code has repeated a film.", "lab_check": "Against seven measured couplings of Zn, Ga and O in crystalline oxides and hydroxides, r²SCAN's median miss was 20%, which misses our bar of 15%, LAK's 20% and HSE06's 18%. r²SCAN's were 20 to 26% too small at three Ga, 43% at the one Zn, and up to 17% too large at three O. With semicore potentials, which we tried afterwards, its median miss was 18%. We found none at In or H, or in a film.", "series": "Quadrupole couplings: added H atoms in amorphous InGaZnO₄ of low density (4.75 g/cm³)", "cell": {"name": "cell 8, site 152", "atoms_with_no_defect": "In24 Ga24 Zn24 O96", "side_Å": 13.98, "film's_density_g/cm³": 4.75}, "charge": "−1", "hydrogen_is": "H on metal", "atoms_within_4_Å_of_the_defect_or_described_below,_by_their_numbers_in_this_cell,_xyz_in_Å": "H 168: 0.00 0.00 0.00; Ga 37: -0.71 1.52 -0.16; Zn 64: -0.15 -1.51 -1.03; O 123: 1.03 2.29 0.45; O 87: -2.45 0.74 -0.40; O 136: -1.55 -2.18 0.03; O 157: 0.96 -1.13 -2.48; O 83: -0.39 2.25 -1.87; Ga 43: -2.94 -0.95 -0.08; In 11: 1.52 1.92 2.40; O 102: 3.17 0.56 -1.22; In 18: 1.88 2.53 -1.45; O 152: -0.49 1.77 2.97; O 73: -1.73 3.13 0.44; Ga 41: 2.43 -0.10 -2.80; O 90: -0.94 -2.99 -2.46", "about_this_form": ["This form came from a search for H on metal, which usually isn't the lowest at this charge: in r²SCAN a hydroxyl beside a metal–metal bond is often lower."], "nuclei": [{"nucleus": "²H of atom 168", "is": "an H on metal", "neighbours_(and_how_many_O_each_metal_has)": "Ga at 1.68 Å (4 O), Zn at 1.83 Å (3 O); nearest O at 2.55 and 2.59 Å", "C_Q_MHz": {"r²SCAN": 0.06, "LAK": 0.062, "HSE06": 0.063}, "η": {"r²SCAN": 0.27, "LAK": 0.26, "HSE06": 0.28}}, {"nucleus": "¹⁷O of atom 123", "is": "the most changed O within 4 Å", "neighbours_(and_how_many_O_each_metal_has)": "Ga at 2.00 Å (4 O), In at 2.05 Å (4 O), In at 2.09 Å (6 O)", "from_the_defect_Å": 2.55, "in_the_perfect_film": "Ga at 1.85 Å (4 O), In at 2.09 Å (4 O), In at 2.17 Å (6 O)", "moved_from_there_Å": 0.43, "in_the_perfect_film_in_r²SCAN": {"C_Q_MHz": 5.73, "η": 0.22}, "C_Q_MHz": {"r²SCAN": 5.62, "LAK": 5.14, "HSE06": 5.87}, "η": {"r²SCAN": 0.52, "LAK": 0.49, "HSE06": 0.55}}, {"nucleus": "⁷¹Ga of atom 37", "is": "the nearest metal to an H on metal", "neighbours": "O at 1.88, 1.92, 2.00 and 2.01 Å; H at 1.68 Å; nearest metal Zn at 2.77 Å", "from_the_defect_Å": 1.68, "in_the_perfect_film": "O at 1.83, 1.85, 1.86 and 1.89 Å; nearest metal Zn at 2.70 Å", "moved_from_there_Å": 0.29, "in_the_perfect_film_in_r²SCAN": {"C_Q_MHz": -17.8, "η": 0.45}, "C_Q_MHz": {"r²SCAN": 15.8, "LAK": 15.8, "HSE06": 16.2}, "η": {"r²SCAN": 0.2, "LAK": 0.22, "HSE06": 0.2}}], "other_atoms_within_4_Å": {"columns": "the atom (and its neighbours), its distance from the defect in Å, C_Q in MHz in the perfect film in r²SCAN, the same here in r²SCAN, LAK and HSE06, and η here in r²SCAN", "rows": ["Zn 64 (3 O and 1 H, was 3 O) 1.83 -46.8 49.2 49.9 50.2 0.90", "O 87 (InGa2) 2.59 5.84 4.42 3.97 4.64 0.57", "O 136 (Ga2Zn) 2.68 -3.44 2.76 2.53 2.76 0.81", "O 157 (InGaZn) 2.89 5.22 4.90 4.47 5.12 0.26", "O 83 (InGaZn2) 2.95 2.81 2.64 2.49 2.65 0.66", "Ga 43 (4 O) 3.09 19.1 21.1 21.2 21.9 0.48", "In 11 (4 O) 3.43 314 266 260 280 0.62", "O 102 (InGa2) 3.45 4.82 4.75 4.42 4.88 0.23", "In 18 (6 O) 3.47 -131 -215 -214 -229 0.45", "O 152 (In2Zn) 3.49 4.48 4.23 3.92 4.39 0.42", "O 73 (In2GaZn) 3.61 -1.84 -1.81 -1.63 -1.95 0.49", "Ga 41 (4 O) 3.70 -16.8 -16.4 -16.3 -16.9 0.31", "O 90 (InGaZn2) 3.98 -4.11 -4.38 -4.15 -4.56 0.66"]}, "run_times": ["r²SCAN ground state, with core levels and field gradients, in VASP, 2 runs (168 to 169 atoms): 741 to 868 s each on 16 vCPUs (AMD EPYC, Intel Xeon).", "LAK ground state, with core levels and field gradients, in VASP (169 atoms): 835 s on 16 vCPUs (Intel Xeon).", "HSE06 ground state, with core levels and field gradients, in VASP (169 atoms): 2,177 s on 16 vCPUs (AMD EPYC)."]}